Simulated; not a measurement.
{"formula": "La2NiPd4Sb3", "space_group": "P-4m2", "property": "magnetic moments under pressure", "method": {"name": "r²SCAN, from cells of slightly less and more volume with the shape and atoms relaxed, at 0 K", "program": "dft", "known_error": "In our tests of r²SCAN on three strongly magnetic metals, the net moment's fall with pressure was within 12% of the measured one in two of them, but three times too small in YFe₂, and in 29 crystals whose d ln m/d ln V was 1 or more, another meta-GGA found no magnetic order in half, and typically differed by a factor of two in the rest."}, "notes": ["The values leave out spin–orbit coupling.", "The remaining notes are on the crystal's structure and ground state.", "r²SCAN can give a metal moments that are too large, or that the real one lacks, and can choose the wrong order."], "caution": "Some of these results are doubtful; see the notes after them.", "structure": {"cell": {"a": 4.541, "c": 10.468}, "sites": [["La", "2g", 0, 0.5, 0.247], ["Ni", "1a", 0, 0, 0], ["Pd", "1c", 0.5, 0.5, 0.5], ["Pd", "1d", 0, 0, 0.5], ["Pd", "2g", 0, 0.5, 0.8834], ["Sb", "1b", 0.5, 0.5, 0], ["Sb", "2g", 0, 0.5, 0.6352]], "relaxed_in": "r²SCAN", "starting_structure": "a calculated one from the Alexandria database"}, "values": {"log_moment_slope_with_log_volume": 2.8, "hydrostatic_bulk_modulus_GPa": 105}, "ground_state": {"method": "r²SCAN", "program": "dft", "energy_above_hull_meV_per_atom": 73, "magnetic_order": "antiferromagnetic", "kind_of_order_is_decided_in_this_method": false}, "notes_on_the_results": {"notes": ["With 2% less and more volume (steps of 0.02 in ln V), and the shape and atoms relaxed, in the same magnetic order, the pressure changes by +2.19 and −2.00 GPa, which is a bulk modulus of 105 GPa. Each 1% of volume changes a by 0.41% and c by 0.18%.", "The integral of the spin density's size, which is 0.11 μB per atom, changes by −6.05% when squeezed and by +5.14% when stretched, so d ln m/d ln V is 2.80.", "Its elastic constants didn't settle whether the structure is mechanically stable, and these results are for it with its symmetry kept.", "The remaining notes are on the crystal's structure and ground state.", "The magnetic order is undecided, since the lowest states are too close to rank with confidence."]}, "run_times": {"this_property": ["r²SCAN relaxation in a fixed cell, 5 runs (20 atoms, 256 k-points, spin-polarised): from 2.1 min (3 steps) to 4.3 min (4 steps) on 16 vCPUs, summing to 14 min."]}}